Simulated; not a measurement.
{"material": "amorphous SiO₂/largely crystalline HfO₂ with an oxide layer of 75% Nd and 25% Sr", "family": "dipole layers between amorphous silica and largely crystalline hafnia", "design": {"dopant": "Nd", "codopant": "Sr", "share": 25}, "added_cations_1e14_per_cm2": {"Nd": 5.44, "Sr": 1.81}, "method": "Learned potentials made this structure. NEP89 quenched the two films, and PET-MAD relaxed them, and then, with every mass set to 25 u, melted the middle of the stack at 5000 K, held it at 3200 K for 4.5 ps, cooled it to 1400 K in 9 ps and then to 100 K, and relaxed it. r²SCAN in our DFT code at 500 eV (PAW, Γ point, dipole correction) then relaxed it for up to 12 steps, towards 0.12 eV/Å. Atoms tagged 0 stayed where the potentials put them, and those tagged 2 moved as one body. The undoped stacks' and crystalline oxides' values were calculated beforehand in our DFT code, with the same PAW files. A threshold shift is the vacuum step of a blank, which is the same stack with a layer of HfO₂, less this stack's. The learned potential is poor for open 4f shells, so it melted La in place of Nd, and only the DFT relaxation tells the two apart. There Nd is trivalent, with its 4f electrons held in the core, so their levels are left out of the gap.", "check_against_measurements": "This method missed its check: for six elements, differences between mean shifts were 0.32 V off, where 0.25 was allowed and predicting no change gives 0.44. That supports a large change's direction, and not its size. The other quantities are unchecked. No measured shift was compared for Nd. Measured with Sr alone, in other stacks: the most negative of five caps of unknown dose (Kirsch et al., Applied Physics Letters, 2008), whose shifts were 0.25 to 0.6 V in size (Sivasubramani et al., VLSI Symposium 2007).", "limits": "There is no silicon channel, gate metal or fixed charge, and the layer was put at the interface by hand. The potentials have no explicit long-range electrostatics. PET-MAD's energies favour large dipoles more than r²SCAN's do, so it probably exaggerates differences between layers. The slab's free faces can set its gap. The melt's height is fixed by an assumed volume for each oxide, which the added thickness mostly repeats.", "note": "This is one small glass. Its step scatters from glass to glass by 0.6 to 1.2 V, depending on the layer, so only the mean of many is a prediction. A state's shares are as our DFT code divides it among the atoms, and another division would give other shares.", "caution": "Some of these results are doubtful; see the notes after them.", "zero_of_the_shifts": "The blank only adds HfO₂ to HfO₂, which should shift nothing, yet its vacuum step lies 0.26 ± 0.05 V from that of the stack with no layer, for an unknown cause. So the zero of these shifts is unsure by about that much, and those from the blank were mostly more negative than the measured ones.", "threshold_shift_of_all_cells_V": {"mean": -0.916, "standard_error": 0.079, "cells": 127, "mean_from_the_stack_with_no_layer": -0.652}, "r2SCAN": {"vacuum_step_hafnia_less_silica_eV": -1.006, "slab_gap_eV": 4.318, "highest_filled_state_shares": {"Si": 0.0, "O": 0.96, "Hf": 0.04, "Sr": 0.0, "Nd": 0.0}, "lowest_empty_state_shares": {"Si": 0.0, "O": 0.42, "Hf": 0.53, "Sr": 0.0, "Nd": 0.04}, "threshold_shift_V": 0.154, "largest_force_left_eV_per_angstrom": 0.251, "dopants": {"Nd": {"effective_coordination_number": 4.93, "oxygen_bond_angstrom": 2.351, "share_of_its_oxygens_on_Si": 0.56, "share_of_its_oxygens_on_Hf": 0.52}, "Sr": {"effective_coordination_number": 5.44, "oxygen_bond_angstrom": 2.564, "share_of_its_oxygens_on_Si": 0.58, "share_of_its_oxygens_on_Hf": 0.67}}, "Si_O_Si_bridges": 41, "oxygens_on_one_Si": 14, "O_O_bonds": 0}, "structure_from_the_learned_potentials": {"cell_angstrom": [10.5, 10.5, 29.0], "elements": "Si O Si O O O O O O Si O O O O Si Si O Si O Si O O O O Si O Si Si O O Si O O Si Si Si O O O Si O Si O O O Si Si Si Si O O O O O O O O O O O Si Si O O Si O O Si O O O O O O O Hf Hf O O Hf O O O Hf O O Hf O Hf O O Hf O Hf O O Hf Hf O O Hf O O Hf O O O O Hf Hf Hf O O O O O Hf O Hf O O O O O O O O Hf Hf O O O Hf Hf Hf O O O O O O Hf Hf O Sr O O Nd O Nd Nd Nd Sr O Nd O O Nd O O O O O", "tags": "0001010000110101000111100111100111110110010100100001100100011101111000111121211111212121212121111122121121212222111221222221121112212212122212221111111111111111111", "positions_angstrom": [[9.522, 5.212, 6.308], [1.116, 10.161, 7.519], [8.882, 2.516, 6.302], [4.13, 4.916, 12.209], [2.77, 6.05, 5.476], [5.803, 7.127, 11.628], [8.828, 3.955, 5.525], [6.67, 3.954, 8.874], [2.35, 8.626, 5.594], [1.227, 9.735, 5.929], [8.306, 4.536, 16.326], [3.402, 5.714, 15.095], [7.623, 1.512, 6.035], [4.178, 8.402, 9.836], [9.323, 7.994, 6.248], [3.406, 4.437, 9.041], [2.025, 3.406, 5.214], [4.542, 7.228, 8.759], [2.175, 1.933, 7.264], [2.78, 9.23, 10.048], [8.491, 0.876, 10.686], [0.881, 1.824, 9.521], [2.586, 2.045, 11.607], [5.944, 7.46, 7.94], [6.15, 8.318, 6.56], [6.994, 9.258, 10.448], [4.777, 4.896, 14.953], [10.452, 7.98, 9.294], [2.841, 0.168, 9.296], [8.635, 5.38, 7.676], [1.447, 2.0, 5.807], [10.327, 6.696, 10.222], [6.167, 2.056, 10.735], [6.359, 8.65, 11.843], [8.279, 4.367, 11.688], [1.505, 2.8, 10.698], [1.71, 0.561, 5.086], [4.268, 3.126, 9.371], [5.093, 9.542, 12.37], [3.375, 7.465, 6.044], [9.518, 6.581, 5.466], [8.367, 1.348, 12.241], [7.717, 8.217, 6.14], [4.276, 5.768, 9.401], [3.365, 7.484, 7.67], [2.111, 4.739, 6.19], [3.582, 9.667, 12.953], [8.258, 4.146, 8.651], [6.875, 0.624, 7.201], [3.033, 4.495, 7.485], [9.944, 7.774, 7.754], [7.107, 0.876, 13.197], [9.111, 5.448, 12.519], [5.924, 9.937, 6.653], [8.842, 2.826, 7.9], [9.569, 9.227, 9.842], [4.935, 7.755, 5.589], [0.576, 4.932, 6.688], [10.242, 9.147, 5.56], [2.569, 9.408, 11.669], [8.227, 10.093, 9.717], [5.82, 2.648, 9.315], [5.98, 1.523, 8.193], [1.527, 8.392, 9.5], [5.509, 5.693, 12.33], [8.824, 4.288, 10.156], [7.412, 8.578, 13.075], [1.67, 0.915, 8.417], [10.326, 1.927, 5.93], [8.086, 10.448, 8.046], [2.068, 4.221, 9.975], [0.517, 3.372, 11.843], [4.948, 1.4, 20.176], [0.706, 6.448, 14.233], [1.434, 4.69, 23.909], [1.103, 8.387, 14.671], [8.439, 6.135, 22.379], [10.243, 5.443, 18.094], [8.227, 8.848, 19.16], [10.317, 9.833, 19.936], [3.411, 0.623, 13.608], [1.531, 8.791, 19.237], [6.682, 2.3, 21.903], [2.953, 2.054, 19.603], [1.427, 2.247, 23.846], [8.394, 6.061, 20.2], [3.182, 3.543, 23.486], [1.242, 10.353, 15.466], [6.684, 3.55, 23.49], [5.406, 5.013, 16.451], [4.937, 9.941, 23.906], [4.908, 5.069, 18.458], [10.18, 7.542, 21.888], [3.191, 7.549, 19.713], [8.5, 0.806, 20.262], [1.268, 3.286, 19.411], [8.026, 10.092, 17.493], [1.869, 9.802, 17.335], [6.687, 10.269, 22.092], [8.44, 9.947, 23.904], [6.872, 2.025, 19.743], [3.187, 5.014, 22.094], [6.681, 4.682, 11.815], [6.733, 7.632, 19.801], [10.183, 10.269, 22.082], [6.532, 3.776, 18.724], [3.182, 2.292, 21.898], [4.922, 3.351, 14.554], [4.937, 0.884, 22.384], [10.187, 8.796, 23.472], [1.434, 0.881, 22.371], [10.175, 2.296, 21.892], [1.533, 6.096, 20.29], [3.474, 6.512, 17.98], [10.118, 10.382, 18.019], [8.435, 2.254, 23.855], [4.937, 6.132, 22.382], [6.819, 1.032, 18.002], [3.188, 8.795, 23.476], [6.697, 7.548, 21.897], [3.19, 7.541, 21.893], [3.189, 10.265, 22.085], [4.931, 4.693, 23.914], [1.23, 0.704, 20.311], [6.631, 6.502, 18.152], [1.436, 7.499, 23.841], [4.953, 8.536, 19.606], [0.063, 4.714, 19.916], [8.164, 5.047, 18.204], [8.446, 7.504, 23.854], [6.686, 5.02, 22.1], [5.787, 5.89, 14.006], [8.434, 0.888, 22.377], [1.436, 6.127, 22.375], [8.207, 10.003, 14.365], [4.93, 2.25, 23.859], [0.962, 3.159, 15.654], [4.942, 7.5, 23.852], [8.436, 4.698, 23.91], [10.185, 5.014, 22.09], [4.889, 6.086, 20.25], [6.692, 8.797, 23.482], [10.182, 3.544, 23.482], [1.438, 9.941, 23.896], [8.432, 6.467, 14.514], [8.607, 0.829, 15.947], [7.121, 9.083, 16.016], [0.02, 2.262, 17.519], [9.634, 8.664, 14.632], [4.739, 2.396, 12.391], [0.859, 5.686, 11.881], [1.215, 1.694, 13.82], [6.777, 2.669, 16.038], [2.221, 1.19, 17.942], [4.674, 7.807, 16.085], [1.455, 7.862, 16.48], [3.731, 9.372, 17.131], [1.46, 5.425, 16.313], [3.758, 3.526, 18.609], [8.993, 3.412, 19.173], [9.591, 0.644, 13.123], [8.428, 2.937, 12.427], [3.148, 8.531, 14.05]]}, "structure_after_r2SCAN": {"cell_angstrom": [10.5, 10.5, 29.0], "elements": "Si O Si O O O O O O Si O O O O Si Si O Si O Si O O O O Si O Si Si O O Si O O Si Si Si O O O Si O Si O O O Si Si Si Si O O O O O O O O O O O Si Si O O Si O O Si O O O O O O O Hf Hf O O Hf O O O Hf O O Hf O Hf O O Hf O Hf O O Hf Hf O O Hf O O Hf O O O O Hf Hf Hf O O O O O Hf O Hf O O O O O O O O Hf Hf O O O Hf Hf Hf O O O O O O Hf Hf O Sr O O Nd O Nd Nd Nd Sr O Nd O O Nd O O O O O", "tags": "0001010000110101000111100111100111110110010100100001100100011101111000111121211111212121212121111122121121212222111221222221121112212212122212221111111111111111111", "positions_angstrom": [[9.522, 5.212, 6.308], [1.116, 10.161, 7.519], [8.882, 2.516, 6.302], [4.233, 4.986, 12.082], [2.77, 6.05, 5.476], [5.912, 7.191, 11.41], [8.828, 3.955, 5.525], [6.67, 3.954, 8.874], [2.35, 8.626, 5.594], [1.227, 9.735, 5.929], [8.905, 4.706, 15.9], [3.754, 5.614, 14.997], [7.623, 1.512, 6.035], [4.164, 8.395, 9.828], [9.323, 7.994, 6.248], [3.426, 4.441, 9.029], [2.025, 3.406, 5.214], [4.542, 7.228, 8.759], [2.175, 1.933, 7.264], [2.763, 9.177, 10.108], [8.533, 1.044, 10.555], [0.87, 1.866, 9.47], [2.575, 2.104, 11.53], [5.944, 7.46, 7.94], [6.15, 8.318, 6.56], [7.248, 9.246, 10.357], [5.157, 4.888, 14.743], [10.416, 8.064, 9.293], [2.761, 0.113, 9.35], [8.635, 5.38, 7.676], [1.447, 2.0, 5.807], [9.973, 6.878, 10.221], [6.182, 2.043, 10.73], [6.538, 8.675, 11.706], [8.322, 4.401, 11.645], [1.47, 2.842, 10.645], [1.71, 0.561, 5.086], [4.276, 3.128, 9.389], [5.299, 9.666, 12.067], [3.375, 7.465, 6.044], [9.518, 6.581, 5.466], [8.508, 1.424, 12.131], [7.717, 8.217, 6.14], [4.302, 5.761, 9.379], [3.365, 7.484, 7.67], [2.111, 4.739, 6.19], [3.901, 9.775, 12.843], [8.258, 4.146, 8.651], [6.875, 0.624, 7.201], [3.033, 4.495, 7.485], [9.944, 7.774, 7.754], [7.38, 0.832, 13.16], [9.133, 5.476, 12.492], [5.924, 9.937, 6.653], [8.842, 2.826, 7.9], [9.815, 9.501, 9.725], [4.935, 7.755, 5.589], [0.576, 4.932, 6.688], [10.242, 9.147, 5.56], [2.666, 9.375, 11.761], [8.373, 10.201, 9.66], [5.836, 2.64, 9.317], [5.98, 1.523, 8.193], [1.536, 8.22, 9.651], [5.616, 5.772, 12.127], [8.902, 4.265, 10.128], [7.509, 8.563, 12.992], [1.67, 0.915, 8.417], [10.326, 1.927, 5.93], [8.086, 10.448, 8.046], [2.06, 4.265, 9.93], [0.479, 3.414, 11.764], [5.511, 1.422, 19.742], [1.198, 6.455, 13.722], [2.019, 4.851, 23.433], [1.524, 8.39, 14.217], [9.024, 6.296, 21.903], [10.823, 5.64, 17.69], [8.902, 8.936, 18.844], [10.852, 9.776, 19.583], [3.694, 0.752, 13.409], [1.957, 8.805, 18.897], [7.267, 2.46, 21.427], [3.54, 2.051, 19.119], [2.012, 2.408, 23.371], [8.969, 6.179, 19.756], [3.768, 3.703, 23.01], [1.627, 10.3, 15.063], [7.269, 3.71, 23.014], [5.979, 5.119, 16.112], [5.522, 10.102, 23.43], [5.494, 5.098, 18.111], [10.766, 7.703, 21.412], [3.865, 7.802, 19.143], [9.009, 0.946, 19.759], [1.941, 3.398, 18.923], [8.58, 10.227, 17.211], [2.202, 9.758, 16.964], [7.272, 10.43, 21.617], [9.025, 10.108, 23.428], [7.375, 2.112, 19.287], [3.772, 5.174, 21.618], [6.736, 4.725, 11.592], [7.347, 7.702, 19.348], [10.769, 10.429, 21.606], [7.178, 3.941, 18.459], [3.767, 2.453, 21.422], [5.385, 3.377, 14.294], [5.522, 1.045, 21.908], [10.772, 8.957, 22.996], [2.02, 1.042, 21.895], [10.761, 2.457, 21.416], [2.138, 6.205, 19.836], [4.065, 6.503, 17.626], [10.7, 10.402, 17.648], [9.02, 2.415, 23.379], [5.522, 6.292, 21.906], [7.353, 1.219, 17.495], [3.773, 8.955, 23.0], [7.282, 7.708, 21.421], [3.776, 7.702, 21.417], [3.774, 10.426, 21.609], [5.516, 4.854, 23.438], [1.791, 0.797, 19.84], [7.234, 6.602, 17.679], [2.022, 7.66, 23.365], [5.667, 8.722, 19.208], [0.73, 4.839, 19.462], [8.773, 5.154, 17.807], [9.032, 7.664, 23.378], [7.271, 5.181, 21.624], [5.99, 5.997, 13.757], [9.02, 1.049, 21.901], [2.021, 6.288, 21.899], [8.615, 9.962, 14.114], [5.515, 2.41, 23.384], [1.266, 3.133, 15.35], [5.527, 7.661, 23.376], [9.021, 4.858, 23.435], [10.771, 5.175, 21.614], [5.521, 6.265, 19.798], [7.277, 8.958, 23.006], [10.767, 3.704, 23.006], [2.023, 10.102, 23.42], [8.499, 6.64, 14.42], [9.224, 0.804, 15.607], [7.736, 9.071, 15.822], [0.617, 2.224, 17.348], [10.064, 8.628, 14.025], [4.71, 2.587, 12.239], [0.739, 5.723, 11.595], [1.382, 1.65, 13.627], [7.533, 2.723, 15.346], [2.794, 1.144, 17.47], [4.973, 7.66, 15.834], [1.778, 7.844, 16.036], [4.008, 9.039, 17.271], [1.618, 5.39, 15.745], [4.454, 3.486, 18.175], [9.688, 3.523, 18.685], [9.84, 0.739, 12.825], [8.401, 3.0, 12.459], [3.703, 8.621, 13.989]]}, "notes_on_the_results": {"known_limit": "Where our DFT code holds a lanthanide's 4f shell in the core, it uses pslibrary's PAW files with an added f projector. That projector was set by agreement with VASP, so a repeat in VASP isn't wholly independent. "}, "run_times": ["melt and quench of 2 cells with the learned potential PET-MAD, 64 runs (163 atoms): 2,033 to 6,012 s each on 4 vCPUs (AMD EPYC, Intel Xeon).", "r²SCAN relaxation in our DFT code, 127 runs (163 atoms): 137 to 803 s each on 16 vCPUs (AMD EPYC, Intel Xeon).", "HSE06 single point in our DFT code, 4 runs (163 atoms): 498 to 912 s each on 16 vCPUs (AMD EPYC, Intel Xeon)."]}